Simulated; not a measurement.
{"formula": "Mn7ZnN2", "space_group": "P4/mmm", "property": "surface energy and work function", "of": {"face": "(1 0 1)", "terminations": ["Mn (out of Mn2N), with 2 Mn at 0.84 Å beneath it as cut", "MnN (out of Mn2N), with MnZn at 0.85 Å, Mn2N at 1.73 Å and 2 Mn at 2.62 Å beneath it as cut"]}, "method": {"name": "r²SCAN on a slab", "program": "dft", "known_error": "In our r²SCAN tests on four faces of Fe and Ni, work functions were 0.25 to 1.0 eV too low, and Fe's mean surface energy matched measurement; other magnets' are untested."}, "notes": ["The slab was started in the crystal's magnetic order, and no other was tried at the face.", "The surface stress is rough: in our test on one face of a metal, it went from 0.8 to 1.9 N/m with the mesh and the thickness.", "The moments are sizes, for each element's outermost atoms, however deep those lie. Each is within a sphere whose radius is about 0.4 of its atom's shortest bond, so a change in that bond at the face changes the value by that alone.", "The cut shares one plane's atoms unevenly between the two sides, and a face that ends in a whole plane can have very different values.", "The slab's two sides differ, so its energy and stress are their means, and any pair of numbers is in the order of the terminations.", "The slab is bare and stoichiometric. A learned potential (PET-OMat) chose its cut and starting positions, from which r²SCAN relaxed it, with its middle held. A reconstruction may have been missed, and no other thickness was tried.", "The remaining notes are on the crystal's structure and ground state.", "r²SCAN can give a metal moments that are too large, or that the real one lacks, and can choose the wrong order.", "r²SCAN's large moments on Mn made several metals' volumes over 5% too large in our tests."], "values": {"mean_surface_energy_J_per_m2": 1.74, "work_function_eV": [4.25, 3.91], "mean_tensile_surface_stress_averaged_over_directions_N_per_m": 1.3, "outer_atoms_move_out_from_slab_middle_A": [{"Mn": 0.04}, {"Mn": 0.13, "N": 0.01}], "moment_within_spheres_of_topmost_atoms_μB": [{"Mn": 3.79}, {"Mn": 3.43}], "their_moment_within_spheres_in_the_crystal_μB": [{"Mn": 3.08}, {"Mn": 3.08}]}, "structure": {"cell": {"a": 3.967, "c": 7.715}, "sites": [["Mn", "1a", 0, 0, 0], ["Mn", "1b", 0, 0, 0.5], ["Mn", "1c", 0.5, 0.5, 0], ["Mn", "4i", 0, 0.5, 0.2371], ["Zn", "1d", 0.5, 0.5, 0.5], ["N", "2g", 0, 0, 0.2471]], "relaxed_in": "r²SCAN", "starting_structure": "a calculated one, made by putting other elements into a structure from the Materials Project or the Crystallography Open Database and relaxing it with the learned potential PET-OMat", "slab": {"atoms": 30, "thickness_A": 10.6, "surface_cell": {"a": 3.97, "b": 8.68, "gamma": 90.0}}}, "ground_state": {"method": "r²SCAN", "program": "dft", "energy_above_hull_meV_per_atom": 0, "magnetic_order": "ferrimagnetic"}, "notes_on_the_results": {"notes": ["The cut breaks 40.7 Mn–Mn (2.70 to 2.84 Å), 17.4 Mn–Zn (2.80 to 2.84 Å) and 8.7 Mn–N (1.95 to 1.98 Å) bonds per nm², for the two new faces together.", "Another cut of this face gives 1.73 J/m², as the mean of its two sides.", "Another cut of this face gives 1.78 J/m²."]}, "run_times": {"this_property": ["The learned potential PET-OMat, first guess at the structure, which DFT may not use (10 atoms): 8 s on 4 vCPUs (Intel Xeon).", "The learned potential PET-OMat, screening and relaxations of candidate slabs, 3 runs (at most 96 atoms): from 29 s (1 face) to 3.1 min (12 faces) on 16 vCPUs (AMD EPYC), summing to 4.6 min.", "r²SCAN relaxation in a fixed cell (20 atoms, 100 k-points, spin-polarised, cell with vacuum, 5 steps): 5 s on one H100 GPU.", "r²SCAN relaxation in a fixed cell, 4 runs (spin-polarised, cell with vacuum, 6 steps): from 1.7 min (30 atoms, 50 k-points) to 6.8 min (60 atoms, 25 k-points) on 16 vCPUs (Intel Xeon), summing to 14 min.", "r²SCAN single point, 4 runs (spin-polarised): from 63 s (10 atoms, 1,764 k-points) to 5.2 min (30 atoms, 98 k-points, cell with vacuum) on 4 vCPUs (Intel Xeon), summing to 14 min.", "r²SCAN single point, 5 runs (spin-polarised): from 83 s (10 atoms, 1,862 k-points) to 5.5 min (60 atoms, 49 k-points, cell with vacuum) on 16 vCPUs (Intel Xeon), summing to 14 min.", "Together these used 9.5 vCPU-hours and 5 s of an H100.", "These runs were for 5 cuts of its faces together."]}}